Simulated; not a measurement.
{"formula": "Hg2Ru2O7", "space_group": "Fd-3m", "property": "magnetic ground state among collinear orders", "method": {"name": "r²SCAN", "program": "dft", "known_error": "On insulators without a U in our tests, it told rightly whether a magnet has a net moment or is an antiferromagnet in 124 of 135, missed measured ordered moments by 0.4 μB on average, and gave an order to 9 of 22 that really have none. Its competing phases and elements may have used any of our builds. Put on one zero, their energies agreed within 0.13 meV per atom in nine of ten, but about one magnetic run in fifty ended in another state."}, "notes": ["The moments are spins alone, and a site's is that within a sphere whose radius is about 0.4 of its atom's shortest bond. That holds only a third to three quarters of a 4d or 5d ion's spin.", "A label such as O2 counts that element's sites, in the structure's order.", "The values with spin–orbit coupling rest on a further run, with no atom moved and the spins started along c. All the others leave it out.", "The ground state's band edges weren't searched for again with spin–orbit coupling, so its gap with that may be too wide. The ground state's two gaps alone don't show whether spin–orbit coupling has inverted the bands.", "The magnetic orders were compared without spin–orbit coupling, which is strong on Ru, and can change which is lowest."], "caution": "Some of these results are doubtful; see the notes after them.", "structure": {"origin_choice": 2, "cell": {"a": 10.225}, "sites": [["Hg", "16c", 0, 0, 0], ["Ru", "16d", 0.5, 0.5, 0.5], ["O", "8a", 0.125, 0.125, 0.125], ["O", "48f", 0.4333, 0.125, 0.125]], "relaxed_in": "r²SCAN", "starting_structure": "a measured one from the Crystallography Open Database"}, "values": {"magnetic_order": "antiferromagnetic", "kind_of_order_is_decided_in_this_method": true, "net_moment_μB_per_formula_unit": 0.0, "site_moments_μB": {"Ru": [1.3, -1.3], "O2": [0.13, -0.13, 0.0]}, "with_spin_orbit": {"sizes_of_spin_moments_μB": {"Ru": 1.29}}, "without_it_on_the_same_k_points": {"sizes_of_spin_moments_μB": {"Ru": 1.3}}, "list_of_orders": [{"order": "the ground state's order (spins opposed in 2/3 of the Ru–Ru pairs at 3.62 Å and 1/3 at 6.27 Å)", "energy_meV_per_magnetic_atom": -96}, {"order": "spins opposed in 2/3 of the Ru–Ru pairs at 3.62 Å and 2/3 at 6.27 Å", "energy_meV_per_magnetic_atom": -79}, {"order": "spins opposed in half of the Ru–Ru pairs at 3.62 Å and half at 6.27 Å", "energy_meV_per_magnetic_atom": -72}, {"order": "spins opposed in 1/3 of the Ru–Ru pairs at 3.62 Å and 2/3 at 6.27 Å", "energy_meV_per_magnetic_atom": -43}, {"order": "parallel spins", "energy_meV_per_magnetic_atom": 0}]}, "measured": ["The measured magnetic order is antiferromagnetic, in a slightly distorted low-temperature phase, at 1.6 K, by nuclear magnetic resonance, on a powder (Yoshida et al., arXiv:1011.0049, 2010).", "A real order can be non-collinear, or repeat over a longer distance than any of the few arrangements that are calculated."], "ground_state": {"method": "r²SCAN", "program": "dft", "energy_above_hull_meV_per_atom": 0}, "notes_on_the_results": {"notes": ["By their coarse meshes of k-points, the list's energies can be several meV off.", "Spins are opposed in 2/3 of the Ru–Ru pairs at 3.61 Å.", "This is the lowest state found from six collinear starts. The list's distances and energies, per Ru, are from rougher runs with fewer k-points, on the structure relaxed from parallel spins. With the two compared states relaxed and with the full k-points, this state lies 119 meV per Ru below parallel spins. The list leaves out the state without moments, which lies at +168.", "In its magnetic order, a distortion shifts atoms by up to 0.05 Å, which is averaged out in the structure that is given. Before that averaging, Ru has 6 O (2 at 1.91, 2 at 1.93 and 2 at 1.96 Å).", "Without a U, the gap in r²SCAN of a compound with moments on an open d shell can be several times too narrow."]}}